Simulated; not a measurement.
{"formula": "CuPd2O5", "space_group": "C2/c", "property": "magnetic ground state among collinear orders", "method": {"name": "r²SCAN+U (U = 3 eV on Cu)", "program": "dft", "known_error": "It can choose the wrong order, or give one to a crystal that really has none, and on three antiferromagnets of divalent Cu in our tests, r²SCAN with a U made the strongest coupling 1.3 to 1.9 times the measured one. Its competing phases and elements may have used any of our builds. Put on one zero, their energies agreed within 0.13 meV per atom in nine of ten, but about one magnetic run in fifty ended in another state."}, "notes": ["The moments are spins alone, and a site's is that within a sphere whose radius is about 0.4 of its atom's shortest bond.", "A label such as O1 counts that element's sites, in the structure's order.", "In our tests on ten oxides and oxychlorides of divalent Cu, the gap in r²SCAN with a U missed measured ones by 0.4 eV on average, and was from 1.0 too narrow to 0.4 too wide.", "Where Cu is beyond divalent, the gap and the moments can be false: r²SCAN with a U gave both to LaCuO₃, whose films are paramagnetic metals (Wang et al., arXiv:2504.07369, 2025)."], "caution": "Some of these results are doubtful; see the notes after them.", "structure": {"cell": {"a": 10.577, "b": 5.058, "c": 6.989, "beta": 113.88}, "sites": [["Cu", "4a", 0, 0, 0], ["Pd", "8f", 0.1865, 0.4967, 0.3806], ["O", "4e", 0, 0.3097, 0.25], ["O", "8f", 0.1303, 0.1556, 0.9354], ["O", "8f", 0.1884, 0.3097, 0.63]], "relaxed_in": "r²SCAN+U (U = 3 eV on Cu)", "starting_structure": "a calculated one from the Open Quantum Materials Database"}, "values": {"magnetic_order": "ferromagnetic", "kind_of_order_is_decided_in_this_method": false, "net_moment_μB_per_formula_unit": 1.0, "magnetisation_T": 0.14, "site_moments_μB": {"Cu": 0.62, "O1": 0.13, "O2": 0.05}, "list_of_orders": [{"order": "parallel spins", "energy_meV_per_magnetic_atom": 0}, {"order": "spins opposed in none of the Cu–Cu pairs at 3.49 Å, none at 5.06 Å and all at 5.62 Å", "energy_meV_per_magnetic_atom": 0.5}, {"order": "spins opposed in half of the Cu–Cu pairs at 3.49 Å, none at 5.06 Å and half at 5.62 Å", "energy_meV_per_magnetic_atom": 0.6}, {"order": "spins opposed in all of the Cu–Cu pairs at 3.49 Å, none at 5.06 Å and all at 5.62 Å", "energy_meV_per_magnetic_atom": 1.4}]}, "ground_state": {"method": "r²SCAN+U", "program": "dft", "energy_above_hull_meV_per_atom": 76}, "notes_on_the_results": {"notes": ["By their coarse meshes of k-points, the list's energies can be several meV off.", "The magnetic order is undecided, since the lowest states are too close to rank with confidence. One of them has opposed spins and no net moment, and the values are for another.", "This is the lowest state found from 11 collinear starts. The list's distances and energies, per Cu, are from rougher runs with fewer k-points, on the structure relaxed from parallel spins. With the full k-points, and relaxed only where that promised a gain, the best other state lies 0.5 meV per Cu higher. In the rougher runs, an opposed order at +3.7 meV per Cu has a gap in r²SCAN+U that is 0.14 eV wider than parallel spins'. The list leaves out further states, from +1.6 up.", "The electrons with a U may settle in several states, and this is the lowest that a search found in this cell."]}}